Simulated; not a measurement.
{"material": "amorphous SiO₂/largely crystalline HfO₂ with an oxide layer of 50% Ac and 50% Tl, at 3.6×10¹⁴ cations/cm²", "family": "thinner and thicker dipole layers between amorphous silica and largely crystalline hafnia", "design": {"dopant": "Ac", "codopant": "Tl", "share": 50, "cations": 4}, "added_cations_1e14_per_cm2": {"Ac": 1.81, "Tl": 1.81}, "method": "Learned potentials made this structure. NEP89 quenched the two films, and PET-MAD relaxed them, and then, with every mass set to 25 u, melted the middle of the stack at 5000 K, held it at 3200 K for 4.5 ps, cooled it to 1400 K in 9 ps and then to 100 K, and relaxed it. r²SCAN at 500 eV (PAW, Γ point, dipole correction) then relaxed it for up to 12 steps, towards 0.12 eV/Å. Atoms tagged 0 stayed where the potentials put them, and those tagged 2 moved as one body. The undoped stacks' and crystalline oxides' values were calculated beforehand in the DFT code, with the same PAW files. A threshold shift is the vacuum step of a blank, which is the same stack with a layer of HfO₂, less this stack's. The blank's layer has as many cations as this one. What HSE06 adds to the blank is taken from a blank with eight. No cell was tested for whether bonds still join the silica to the hafnia.", "check_against_measurements": "At this dose the method failed its check. With La, Al and Y, mean shifts from the blank were 0.165 V off, where predicting no shift gives 0.166, though the three came out in the measured order. From the stack with no layer, which wasn't the check's zero, they were 0.05 V off. The measured values were interpolated or scaled from other doses, and the other elements and quantities are unchecked at this one. No measured shift was compared for Ac. No measured shift was compared for Tl.", "limits": "There is no silicon channel, gate metal or fixed charge, and the layer was put at the interface by hand. The potentials have no explicit long-range electrostatics. PET-MAD's energies favour large dipoles more than r²SCAN's do, so it probably exaggerates differences between layers. The slab's free faces can set its gap. The melt's height is fixed by an assumed volume for each oxide, which the added thickness mostly repeats.", "note": "This is one small glass. Its step scatters from glass to glass by 0.6 to 1.2 V, depending on the layer, so only the mean of many is a prediction. A state's shares are as the DFT code divides it among the atoms, and another division would give other shares.", "zero_of_the_shifts": "The blank only adds HfO₂ to HfO₂, which should shift nothing, yet its vacuum step lies 0.21 ± 0.05 V from that of the stack with no layer, for an unknown cause. So the zero of these shifts is unsure by about that much, and those from the blank were mostly more negative than the measured ones.", "threshold_shift_of_all_cells_V": {"mean": -0.551, "standard_error": 0.073, "cells": 127, "mean_from_the_stack_with_no_layer": -0.332}, "r2SCAN": {"vacuum_step_hafnia_less_silica_eV": -1.343, "slab_gap_eV": 4.2, "highest_filled_state_shares": {"O": 0.64, "Si": 0.02, "Hf": 0.02, "Tl": 0.31, "Ac": 0.01}, "lowest_empty_state_shares": {"O": 0.44, "Si": 0.0, "Hf": 0.48, "Tl": 0.03, "Ac": 0.04}, "threshold_shift_V": -0.54, "largest_force_left_eV_per_angstrom": 0.049, "dopants": {"Ac": {"effective_coordination_number": 4.06, "oxygen_bond_angstrom": 2.403, "share_of_its_oxygens_on_Si": 0.78, "share_of_its_oxygens_on_Hf": 0.33}, "Tl": {"effective_coordination_number": 4.98, "oxygen_bond_angstrom": 2.715, "share_of_its_oxygens_on_Si": 0.73, "share_of_its_oxygens_on_Hf": 0.36}}, "Si_O_Si_bridges": 44, "oxygens_on_one_Si": 8, "O_O_bonds": 0}, "structure_from_the_learned_potentials": {"cell_angstrom": [10.5, 10.5, 28.0], "elements": "O O Si O O O O Si O O O Si O O O Si O Si Si O O O O O O O Si O Si Si O O O Si O O Si O Si O Si O O O O Si O O Si O Si O O O O Si O O Si O O Si Si O O Si Si O Si Si O O O Hf O Hf O Hf Hf Hf Hf Hf O O O O O Hf O O O O O O O Hf O Hf O Hf O Hf O O Hf O Hf O Hf O O O Hf O O O O Hf O O O O O Hf O Hf Hf O O O Hf O Hf O O O O Hf O Hf O O O O O Tl Ac O Tl O O Ac", "tags": "01110110011110011111010011011001010100000110011000001100011110110000110111122212122222121112121122212221112212111122212212121121121111112222212111111111", "positions_angstrom": [[8.967, 6.445, 8.264], [9.916, 10.383, 13.305], [0.848, 3.169, 11.892], [5.066, 6.785, 9.811], [9.405, 0.626, 8.15], [8.844, 5.116, 13.085], [9.187, 5.147, 10.392], [9.169, 3.607, 6.395], [5.308, 5.463, 5.437], [5.541, 3.533, 13.465], [7.847, 9.124, 12.62], [7.432, 9.328, 11.075], [3.52, 7.759, 11.646], [7.286, 8.563, 8.028], [1.901, 3.538, 7.677], [0.539, 0.2, 12.153], [8.248, 10.49, 10.341], [2.014, 4.31, 9.102], [9.609, 10.305, 9.501], [2.713, 9.4, 9.677], [4.008, 9.13, 7.517], [3.598, 4.712, 9.207], [6.119, 5.39, 7.869], [0.86, 5.498, 8.938], [5.964, 10.016, 11.052], [7.876, 9.048, 15.087], [3.455, 10.267, 8.513], [7.134, 3.951, 11.427], [2.885, 9.217, 11.272], [6.698, 5.622, 6.317], [3.082, 10.198, 5.355], [0.213, 0.292, 10.556], [2.336, 0.606, 7.689], [8.973, 9.097, 13.839], [7.866, 4.524, 5.97], [1.233, 1.65, 12.44], [9.377, 0.523, 6.524], [7.292, 7.122, 5.962], [1.704, 3.716, 6.075], [3.676, 7.601, 5.222], [1.979, 0.696, 6.094], [1.577, 9.425, 12.215], [5.836, 7.165, 12.5], [3.804, 6.419, 7.401], [4.608, 0.813, 9.035], [5.596, 2.375, 14.633], [5.179, 2.29, 11.127], [8.884, 2.026, 6.071], [8.414, 7.812, 8.939], [9.402, 3.874, 7.981], [4.685, 5.792, 8.592], [0.396, 0.261, 5.946], [1.597, 3.449, 10.435], [1.158, 4.283, 13.004], [2.661, 4.949, 5.512], [9.754, 5.168, 8.885], [0.123, 4.007, 5.713], [9.713, 3.035, 11.686], [5.596, 3.695, 11.857], [4.658, 5.012, 11.617], [7.686, 7.873, 10.394], [7.172, 8.71, 6.394], [8.696, 4.314, 11.691], [3.732, 0.098, 11.624], [8.358, 9.813, 6.025], [4.127, 9.036, 5.9], [3.829, 6.07, 5.818], [2.122, 2.226, 5.518], [4.787, 6.661, 11.417], [4.925, 0.755, 10.692], [5.762, 9.239, 5.728], [9.758, 8.738, 9.094], [7.447, 7.037, 18.761], [7.563, 3.307, 17.262], [9.29, 4.579, 16.965], [3.883, 9.452, 21.244], [0.381, 5.571, 22.724], [2.13, 1.616, 22.347], [3.841, 8.421, 17.151], [7.378, 4.208, 21.254], [5.69, 5.895, 18.56], [2.131, 6.868, 22.352], [9.121, 5.619, 20.772], [7.383, 8.016, 22.778], [9.119, 0.368, 20.76], [0.381, 8.014, 22.774], [5.664, 9.798, 16.998], [0.38, 4.205, 21.249], [7.174, 1.726, 18.475], [2.071, 9.772, 17.161], [5.62, 4.329, 17.256], [5.634, 8.338, 20.963], [1.997, 2.033, 17.112], [2.13, 5.618, 20.768], [9.267, 7.267, 16.979], [0.4, 8.474, 17.572], [7.378, 2.763, 22.776], [7.38, 9.454, 21.244], [9.127, 3.092, 20.96], [9.149, 5.909, 18.62], [9.13, 8.338, 20.96], [0.38, 9.453, 21.245], [7.375, 0.321, 22.718], [0.359, 4.499, 19.128], [7.497, 8.505, 17.238], [0.424, 9.75, 19.154], [9.126, 1.618, 22.346], [5.629, 3.092, 20.962], [2.163, 0.606, 18.65], [5.632, 5.62, 20.77], [0.39, 1.737, 19.037], [7.509, 4.501, 19.029], [0.387, 3.174, 17.623], [6.931, 2.711, 15.49], [3.882, 0.318, 22.717], [2.132, 3.089, 20.957], [0.381, 2.762, 22.769], [9.112, 0.646, 18.637], [5.628, 0.369, 20.758], [3.881, 8.013, 22.774], [3.871, 9.711, 19.065], [2.131, 8.339, 20.96], [7.392, 9.706, 19.036], [5.632, 6.867, 22.357], [4.061, 1.723, 18.509], [3.709, 3.331, 17.325], [5.628, 1.614, 22.347], [1.974, 7.247, 17.025], [3.759, 4.469, 19.087], [0.372, 0.321, 22.717], [5.614, 0.404, 18.662], [3.915, 6.946, 18.664], [2.14, 5.906, 18.633], [9.964, 7.854, 13.982], [2.001, 4.543, 17.055], [9.261, 9.776, 17.226], [7.377, 5.572, 22.734], [9.129, 6.869, 22.356], [3.877, 2.761, 22.776], [3.881, 4.205, 21.251], [2.128, 0.366, 20.764], [4.281, 2.603, 15.562], [3.88, 5.571, 22.726], [0.375, 7.03, 18.999], [5.551, 0.946, 13.959], [2.487, 0.65, 14.841], [5.55, 9.153, 13.994], [3.739, 8.524, 15.231], [6.722, 5.704, 14.43], [5.771, 7.272, 16.939], [9.262, 2.074, 17.134], [0.092, 5.734, 14.509]]}, "structure_after_r2SCAN": {"cell_angstrom": [10.5, 10.5, 28.0], "elements": "O O Si O O O O Si O O O Si O O O Si O Si Si O O O O O O O Si O Si Si O O O Si O O Si O Si O Si O O O O Si O O Si O Si O O O O Si O O Si O O Si Si O O Si Si O Si Si O O O Hf O Hf O Hf Hf Hf Hf Hf O O O O O Hf O O O O O O O Hf O Hf O Hf O Hf O O Hf O Hf O Hf O O O Hf O O O O Hf O O O O O Hf O Hf Hf O O O Hf O Hf O O O O Hf O Hf O O O O O Tl Ac O Tl O O Ac", "tags": "01110110011110011111010011011001010100000110011000001100011110110000110111122212122222121112121122212221112212111122212212121121121111112222212111111111", "positions_angstrom": [[8.967, 6.445, 8.264], [9.977, 10.451, 13.256], [0.888, 3.16, 11.857], [5.064, 6.816, 9.781], [9.405, 0.626, 8.15], [8.845, 5.061, 13.065], [9.237, 5.148, 10.401], [9.169, 3.607, 6.395], [5.308, 5.463, 5.437], [5.72, 3.643, 13.422], [7.946, 9.114, 12.583], [7.463, 9.332, 11.064], [3.526, 7.735, 11.64], [7.286, 8.563, 8.028], [1.901, 3.538, 7.677], [0.6, 0.224, 12.102], [8.287, 10.49, 10.34], [2.016, 4.318, 9.093], [9.637, 10.301, 9.49], [2.74, 9.396, 9.682], [4.008, 9.13, 7.517], [3.599, 4.72, 9.205], [6.119, 5.39, 7.869], [0.86, 5.498, 8.938], [6.008, 10.045, 11.059], [8.05, 9.16, 15.051], [3.455, 10.267, 8.513], [7.19, 3.895, 11.302], [2.926, 9.205, 11.273], [6.698, 5.622, 6.317], [3.082, 10.198, 5.355], [0.263, 0.305, 10.509], [2.336, 0.606, 7.689], [9.091, 9.141, 13.775], [7.866, 4.524, 5.97], [1.318, 1.653, 12.386], [9.377, 0.523, 6.524], [7.292, 7.122, 5.962], [1.704, 3.716, 6.075], [3.676, 7.601, 5.222], [1.979, 0.696, 6.094], [1.607, 9.436, 12.18], [5.889, 7.217, 12.438], [3.804, 6.419, 7.401], [4.608, 0.813, 9.035], [5.837, 2.474, 14.571], [5.172, 2.297, 11.143], [8.884, 2.026, 6.071], [8.414, 7.812, 8.939], [9.402, 3.874, 7.981], [4.685, 5.792, 8.592], [0.396, 0.261, 5.946], [1.615, 3.432, 10.398], [1.224, 4.267, 12.96], [2.661, 4.949, 5.512], [9.754, 5.168, 8.885], [0.123, 4.007, 5.713], [9.757, 3.005, 11.658], [5.668, 3.712, 11.806], [4.729, 5.031, 11.578], [7.686, 7.875, 10.384], [7.172, 8.71, 6.394], [8.731, 4.276, 11.665], [3.78, 0.076, 11.636], [8.358, 9.813, 6.025], [4.127, 9.036, 5.9], [3.829, 6.07, 5.818], [2.122, 2.226, 5.518], [4.823, 6.682, 11.392], [4.947, 0.763, 10.692], [5.762, 9.239, 5.728], [9.765, 8.733, 9.086], [7.683, 7.233, 18.662], [7.812, 3.498, 17.15], [9.534, 4.774, 16.843], [4.147, 9.681, 21.136], [0.646, 5.8, 22.616], [2.394, 1.844, 22.239], [4.075, 8.634, 17.11], [7.643, 4.437, 21.146], [5.923, 6.096, 18.457], [2.396, 7.096, 22.244], [9.386, 5.847, 20.664], [7.648, 8.245, 22.671], [9.383, 0.596, 20.653], [0.645, 8.242, 22.667], [5.919, 10.007, 16.906], [0.645, 4.434, 21.141], [7.43, 1.934, 18.368], [2.297, 9.992, 17.084], [5.878, 4.528, 17.151], [5.898, 8.566, 20.855], [2.253, 2.241, 17.028], [2.394, 5.846, 20.661], [9.51, 7.462, 16.898], [0.64, 8.674, 17.481], [7.643, 2.992, 22.669], [7.645, 9.683, 21.136], [9.392, 3.32, 20.852], [9.392, 6.114, 18.51], [9.394, 8.566, 20.852], [0.644, 9.682, 21.138], [7.64, 0.55, 22.61], [0.613, 4.712, 19.021], [7.724, 8.703, 17.15], [0.66, 9.968, 19.049], [9.391, 1.846, 22.238], [5.893, 3.32, 20.855], [2.417, 0.825, 18.547], [5.896, 5.849, 20.662], [0.644, 1.954, 18.948], [7.773, 4.7, 18.923], [0.646, 3.369, 17.532], [7.179, 2.819, 15.412], [4.147, 0.547, 22.609], [2.397, 3.317, 20.85], [0.645, 2.99, 22.662], [9.366, 0.846, 18.526], [5.892, 0.597, 20.651], [4.146, 8.241, 22.666], [4.13, 9.927, 18.965], [2.395, 8.567, 20.852], [7.649, 9.921, 18.943], [5.897, 7.096, 22.249], [4.322, 1.933, 18.416], [3.965, 3.532, 17.229], [5.893, 1.843, 22.239], [2.234, 7.462, 16.978], [4.033, 4.683, 18.985], [0.637, 0.549, 22.609], [5.874, 0.622, 18.555], [4.158, 7.154, 18.616], [2.385, 6.111, 18.53], [10.062, 7.892, 13.874], [2.264, 4.75, 16.957], [9.499, 9.98, 17.118], [7.642, 5.8, 22.626], [9.394, 7.097, 22.248], [4.142, 2.989, 22.668], [4.145, 4.433, 21.143], [2.392, 0.594, 20.656], [4.542, 2.711, 15.524], [4.145, 5.799, 22.618], [0.612, 7.243, 18.91], [5.758, 1.061, 13.87], [2.737, 0.812, 14.719], [5.721, 9.244, 13.953], [3.883, 8.78, 15.207], [6.83, 5.833, 14.33], [5.975, 7.48, 16.859], [9.523, 2.272, 17.044], [0.166, 5.756, 14.464]]}, "run_times": ["melt and quench of 2 cells with the learned potential PET-MAD, 64 runs (152 atoms): 2,760 to 8,044 s each on 4 vCPUs (AMD EPYC).", "r²SCAN relaxation, 127 runs (152 atoms): 263 to 1,882 s each on 16 vCPUs (AMD EPYC, Intel Xeon).", "HSE06 single point, 4 runs (152 atoms): 665 to 1,235 s each on 16 vCPUs (AMD EPYC, Intel Xeon)."]}